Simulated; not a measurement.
{"material": "amorphous Ti₀.₆Si₀.₄O₁.₇₁N₀.₁₉ on 4H-SiC", "family": "amorphous insulators on GaN and silicon carbide", "design": {"channel": "4H-SiC", "host": "Ti", "guest": "Si", "share": 0.4, "nitrogen": 0.1}, "what": "one periodic stack of amorphous Ti₀.₆Si₀.₄O₁.₇₁N₀.₁₉ and 4H-SiC(0001), with two interfaces", "formula": "Ti21C120H24N8O70Si134", "method": "Quenched from the melt with the learned potential PET-MAD, and partly relaxed in r²SCAN with the channel's inner planes held. The barriers use this stack's line-up, HSE06 edges for the channel, and dielectric-dependent PBE0 edges for the vibrating glass. The channel is two mirrored halves, whose backs are capped with hydrogen and face each other across a gap.", "check_against_measurements": {"summary": "Barriers for holes were compared with 18 photoemission values from three groups, mostly of simple oxides on GaN. A change of insulator within one group's values was 0.63 eV off, against 1.03 eV for predicting no change, but among the metal oxides alone it was hardly better than predicting no change. Barriers for electrons failed the same check (1.6 eV off, no better than no change), and oxynitrides, the interface's own dipole and the other properties are unchecked.", "properties": {"barrier for holes": {"bar": "missed, with an error in a change of 0.63 eV, where 0.5 was allowed and predicting no change gives 1.03", "least_change_taken_as_resolved": "0.65 eV"}}, "failed": {"barrier for electrons": "an error in a change of 1.63 eV, against a bar of 0.50 and 1.60 for predicting no change"}}, "known_limit": "Against 12 measured cases on GaN and SiC, ten of this method's conduction edges were within about 0.8 eV, as often high as low. MgO's was about 3 eV too low, and that of an oxide of Al and Ti 1.5 eV too high. So a change in the barrier for electrons between insulators was no better than predicting none.", "caveats": ["By our own rule, a cell is partly crystallised if its cations' strongest Bragg peak is over half a perfect crystal's. Glassy ones have 0.15 to 0.4 of it, and some lie between.", "The hybrid's gaps of these glasses can miss those of real films by about 2 eV either way. Silica's is 9.9 eV against a measured 8.9 (Afanas'ev and Stesmans, 2000), and MgO's barriers on GaN are 2.3 eV for holes and 0.1 for electrons, against a measured 1.2 and 2.8 (Supardan and colleagues, 2019)."], "quench_ps": 13.8, "partly_crystallised": false, "strongest_bragg_peak_of_the_cations": 0.237, "barriers_ev": {"electrons": 0.208, "holes": 1.898}, "r2scan_gap_at_one_k_point_ev": 2.042, "largest_force_left_ev_angstrom": 0.083, "structure_from_learned_potential": {"lattice_angstrom": [[9.228, 5.328, 0.0], [-9.228, 5.328, 0.0], [0.0, 0.0, 45.817]], "sites_fractional": [["Si", 0.9958, 0.4991, 0.5974], ["Si", 0.1676, 0.8347, 0.5984], ["Si", 0.0071, 0.0035, 0.5977], ["Si", 0.1694, 0.3374, 0.5975], ["Si", 0.3319, 0.6671, 0.596], ["Si", 0.3401, 0.1741, 0.5999], ["Si", 0.4987, 0.5058, 0.5972], ["Si", 0.67, 0.8339, 0.599], ["Si", 0.4959, 0.9962, 0.5993], ["Si", 0.6669, 0.3437, 0.598], ["Si", 0.8381, 0.6716, 0.5976], ["Si", 0.8252, 0.166, 0.5993], ["C", 0.1645, 0.6671, 0.5842], ["C", 0.3335, 0.0022, 0.5856], ["C", 0.1725, 0.1724, 0.5849], ["C", 0.3318, 0.5022, 0.5829], ["C", 0.5023, 0.834, 0.5845], ["C", 0.5003, 0.3389, 0.5841], ["C", 0.6695, 0.6696, 0.5846], ["C", 0.835, 0.0034, 0.5859], ["C", 0.6616, 0.1684, 0.5857], ["C", 0.8342, 0.5036, 0.5834], ["C", 0.0032, 0.8353, 0.5834], ["C", 0.9965, 0.3306, 0.5853], ["Si", 0.1657, 0.6668, 0.543], ["Si", 0.3332, 0.0006, 0.5438], ["Si", 0.1682, 0.1678, 0.5435], ["Si", 0.3329, 0.5, 0.5424], ["Si", 0.5008, 0.8336, 0.5432], ["Si", 0.4998, 0.3341, 0.5432], ["Si", 0.6673, 0.6673, 0.5433], ["Si", 0.8335, 0.0007, 0.5438], ["Si", 0.6655, 0.1668, 0.5437], ["Si", 0.8334, 0.5008, 0.5428], ["Si", 0.0008, 0.8334, 0.5429], ["Si", 0.9989, 0.3321, 0.5435], ["C", 0.1667, 0.5, 0.5296], ["C", 0.3333, 0.8333, 0.5296], ["C", 0.1667, 1.0, 0.5296], ["C", 0.3333, 0.3333, 0.5296], ["C", 0.5, 0.6667, 0.5296], ["C", 0.5, 0.1667, 0.5296], ["C", 0.6667, 0.5, 0.5296], ["C", 0.8333, 0.8333, 0.5296], ["C", 0.6667, 1.0, 0.5296], ["C", 0.8333, 0.3333, 0.5296], ["C", 0.0, 0.6667, 0.5296], ["C", 0.0, 0.1667, 0.5296], ["Si", 0.1667, 0.5, 0.4882], ["Si", 0.3333, 0.8333, 0.4882], ["Si", 0.1667, 1.0, 0.4882], ["Si", 0.3333, 0.3333, 0.4882], ["Si", 0.5, 0.6667, 0.4882], ["Si", 0.5, 0.1667, 0.4882], ["Si", 0.6667, 0.5, 0.4882], ["Si", 0.8333, 0.8333, 0.4882], ["Si", 0.6667, 1.0, 0.4882], ["Si", 0.8333, 0.3333, 0.4882], ["Si", 0.0, 0.6667, 0.4882], ["Si", 0.0, 0.1667, 0.4882], ["C", 0.1667, 0.6667, 0.4745], ["C", 0.3333, 0.0, 0.4745], ["C", 0.1667, 0.1667, 0.4745], ["C", 0.3333, 0.5, 0.4745], ["C", 0.5, 0.8333, 0.4745], ["C", 0.5, 0.3333, 0.4745], ["C", 0.6667, 0.6667, 0.4745], ["C", 0.8333, 0.0, 0.4745], ["C", 0.6667, 0.1667, 0.4745], ["C", 0.8333, 0.5, 0.4745], ["C", 0.0, 0.8333, 0.4745], ["C", 0.0, 0.3333, 0.4745], ["Si", 0.1667, 0.6667, 0.4332], ["Si", 0.3333, 0.0, 0.4332], ["Si", 0.1667, 0.1667, 0.4332], ["Si", 0.3333, 0.5, 0.4332], ["Si", 0.5, 0.8333, 0.4332], ["Si", 0.5, 0.3333, 0.4332], ["Si", 0.6667, 0.6667, 0.4332], ["Si", 0.8333, 0.0, 0.4332], ["Si", 0.6667, 0.1667, 0.4332], ["Si", 0.8333, 0.5, 0.4332], ["Si", 0.0, 0.8333, 0.4332], ["Si", 0.0, 0.3333, 0.4332], ["C", 1.0, 0.5, 0.4196], ["C", 0.1667, 0.8333, 0.4196], ["C", 0.0, 0.0, 0.4196], ["C", 0.1667, 0.3333, 0.4196], ["C", 0.3333, 0.6667, 0.4196], ["C", 0.3333, 0.1667, 0.4196], ["C", 0.5, 0.5, 0.4196], ["C", 0.6667, 0.8333, 0.4196], ["C", 0.5, 1.0, 0.4196], ["C", 0.6667, 0.3333, 0.4196], ["C", 0.8333, 0.6667, 0.4196], ["C", 0.8333, 0.1667, 0.4196], ["Si", 1.0, 0.5, 0.3783], ["Si", 0.1667, 0.8333, 0.3783], ["Si", 0.0, 0.0, 0.3783], ["Si", 0.1667, 0.3333, 0.3783], ["Si", 0.3333, 0.6667, 0.3783], ["Si", 0.3333, 0.1667, 0.3783], ["Si", 0.5, 0.5, 0.3783], ["Si", 0.6667, 0.8333, 0.3783], ["Si", 0.5, 1.0, 0.3783], ["Si", 0.6667, 0.3333, 0.3783], ["Si", 0.8333, 0.6667, 0.3783], ["Si", 0.8333, 0.1667, 0.3783], ["C", 0.1667, 0.6667, 0.3645], ["C", 0.3333, 0.0, 0.3645], ["C", 0.1667, 0.1667, 0.3645], ["C", 0.3333, 0.5, 0.3645], ["C", 0.5, 0.8333, 0.3645], ["C", 0.5, 0.3333, 0.3645], ["C", 0.6667, 0.6667, 0.3645], ["C", 0.8333, 0.0, 0.3645], ["C", 0.6667, 0.1667, 0.3645], ["C", 0.8333, 0.5, 0.3645], ["C", 0.0, 0.8333, 0.3645], ["C", 0.0, 0.3333, 0.3645], ["H", 0.1667, 0.6667, 0.3412], ["H", 0.3333, 0.0, 0.3412], ["H", 0.1667, 0.1667, 0.3412], ["H", 0.3333, 0.5, 0.3412], ["H", 0.5, 0.8333, 0.3412], ["H", 0.5, 0.3333, 0.3412], ["H", 0.6667, 0.6667, 0.3412], ["H", 0.8333, 0.0, 0.3412], ["H", 0.6667, 0.1667, 0.3412], ["H", 0.8333, 0.5, 0.3412], ["H", 0.0, 0.8333, 0.3412], ["H", 0.0, 0.3333, 0.3412], ["Si", 0.004, 0.5056, 0.0], ["Si", 0.1673, 0.8384, 0.9998], ["Si", 0.0048, 0.007, 0.0007], ["Si", 0.1669, 0.3381, 0.9995], ["Si", 0.3361, 0.67, 0.9996], ["Si", 0.3347, 0.1706, 0.0012], ["Si", 0.4996, 0.5014, 0.9994], ["Si", 0.6692, 0.8402, 0.0004], ["Si", 0.4973, 0.9988, 0.0002], ["Si", 0.6664, 0.3356, 0.0005], ["Si", 0.8347, 0.6774, 0.9976], ["Si", 0.8364, 0.1698, 0.9999], ["C", 0.1701, 0.6723, 0.0135], ["C", 0.3344, 0.0029, 0.0141], ["C", 0.1695, 0.1733, 0.014], ["C", 0.334, 0.5028, 0.0133], ["C", 0.5008, 0.8355, 0.0138], ["C", 0.501, 0.337, 0.0141], ["C", 0.6661, 0.6697, 0.0129], ["C", 0.8363, 0.0039, 0.0141], ["C", 0.6667, 0.1667, 0.0128], ["C", 0.8354, 0.5066, 0.0118], ["C", 0.0018, 0.838, 0.0136], ["C", 0.0003, 0.3372, 0.014], ["Si", 0.1674, 0.6677, 0.0548], ["Si", 0.3334, 0.0002, 0.0551], ["Si", 0.167, 0.1681, 0.0551], ["Si", 0.3334, 0.5004, 0.0547], ["Si", 0.4998, 0.8333, 0.0551], ["Si", 0.5001, 0.3342, 0.0551], ["Si", 0.6666, 0.667, 0.0545], ["Si", 0.834, 0.0006, 0.0551], ["Si", 0.6667, 0.1664, 0.0547], ["Si", 0.8339, 0.5017, 0.0542], ["Si", 0.0, 0.8338, 0.0548], ["Si", 0.0001, 0.3339, 0.055], ["C", 0.1667, 0.5, 0.0686], ["C", 0.3333, 0.8333, 0.0686], ["C", 0.1667, 1.0, 0.0686], ["C", 0.3333, 0.3333, 0.0686], ["C", 0.5, 0.6667, 0.0686], ["C", 0.5, 0.1667, 0.0686], ["C", 0.6667, 0.5, 0.0686], ["C", 0.8333, 0.8333, 0.0686], ["C", 0.6667, 1.0, 0.0686], ["C", 0.8333, 0.3333, 0.0686], ["C", 0.0, 0.6667, 0.0686], ["C", 0.0, 0.1667, 0.0686], ["Si", 0.1667, 0.5, 0.1099], ["Si", 0.3333, 0.8333, 0.1099], ["Si", 0.1667, 1.0, 0.1099], ["Si", 0.3333, 0.3333, 0.1099], ["Si", 0.5, 0.6667, 0.1099], ["Si", 0.5, 0.1667, 0.1099], ["Si", 0.6667, 0.5, 0.1099], ["Si", 0.8333, 0.8333, 0.1099], ["Si", 0.6667, 1.0, 0.1099], ["Si", 0.8333, 0.3333, 0.1099], ["Si", 0.0, 0.6667, 0.1099], ["Si", 0.0, 0.1667, 0.1099], ["C", 0.1667, 0.6667, 0.1237], ["C", 0.3333, 0.0, 0.1237], ["C", 0.1667, 0.1667, 0.1237], ["C", 0.3333, 0.5, 0.1237], ["C", 0.5, 0.8333, 0.1237], ["C", 0.5, 0.3333, 0.1237], ["C", 0.6667, 0.6667, 0.1237], ["C", 0.8333, 0.0, 0.1237], ["C", 0.6667, 0.1667, 0.1237], ["C", 0.8333, 0.5, 0.1237], ["C", 0.0, 0.8333, 0.1237], ["C", 0.0, 0.3333, 0.1237], ["Si", 0.1667, 0.6667, 0.1649], ["Si", 0.3333, 0.0, 0.1649], ["Si", 0.1667, 0.1667, 0.1649], ["Si", 0.3333, 0.5, 0.1649], ["Si", 0.5, 0.8333, 0.1649], ["Si", 0.5, 0.3333, 0.1649], ["Si", 0.6667, 0.6667, 0.1649], ["Si", 0.8333, 0.0, 0.1649], ["Si", 0.6667, 0.1667, 0.1649], ["Si", 0.8333, 0.5, 0.1649], ["Si", 0.0, 0.8333, 0.1649], ["Si", 0.0, 0.3333, 0.1649], ["C", 1.0, 0.5, 0.1785], ["C", 0.1667, 0.8333, 0.1785], ["C", 0.0, 0.0, 0.1785], ["C", 0.1667, 0.3333, 0.1785], ["C", 0.3333, 0.6667, 0.1785], ["C", 0.3333, 0.1667, 0.1785], ["C", 0.5, 0.5, 0.1785], ["C", 0.6667, 0.8333, 0.1785], ["C", 0.5, 1.0, 0.1785], ["C", 0.6667, 0.3333, 0.1785], ["C", 0.8333, 0.6667, 0.1785], ["C", 0.8333, 0.1667, 0.1785], ["Si", 1.0, 0.5, 0.2198], ["Si", 0.1667, 0.8333, 0.2198], ["Si", 0.0, 0.0, 0.2198], ["Si", 0.1667, 0.3333, 0.2198], ["Si", 0.3333, 0.6667, 0.2198], ["Si", 0.3333, 0.1667, 0.2198], ["Si", 0.5, 0.5, 0.2198], ["Si", 0.6667, 0.8333, 0.2198], ["Si", 0.5, 1.0, 0.2198], ["Si", 0.6667, 0.3333, 0.2198], ["Si", 0.8333, 0.6667, 0.2198], ["Si", 0.8333, 0.1667, 0.2198], ["C", 0.1667, 0.6667, 0.2336], ["C", 0.3333, 0.0, 0.2336], ["C", 0.1667, 0.1667, 0.2336], ["C", 0.3333, 0.5, 0.2336], ["C", 0.5, 0.8333, 0.2336], ["C", 0.5, 0.3333, 0.2336], ["C", 0.6667, 0.6667, 0.2336], ["C", 0.8333, 0.0, 0.2336], ["C", 0.6667, 0.1667, 0.2336], ["C", 0.8333, 0.5, 0.2336], ["C", 0.0, 0.8333, 0.2336], ["C", 0.0, 0.3333, 0.2336], ["H", 0.1667, 0.6667, 0.2569], ["H", 0.3333, 0.0, 0.2569], ["H", 0.1667, 0.1667, 0.2569], ["H", 0.3333, 0.5, 0.2569], ["H", 0.5, 0.8333, 0.2569], ["H", 0.5, 0.3333, 0.2569], ["H", 0.6667, 0.6667, 0.2569], ["H", 0.8333, 0.0, 0.2569], ["H", 0.6667, 0.1667, 0.2569], ["H", 0.8333, 0.5, 0.2569], ["H", 0.0, 0.8333, 0.2569], ["H", 0.0, 0.3333, 0.2569], ["O", 0.2899, 0.8791, 0.7983], ["O", 0.8844, 0.3775, 0.6826], ["Si", 0.5623, 0.3212, 0.8217], ["Ti", 0.0211, 0.3447, 0.6583], ["O", 0.9625, 0.6545, 0.6776], ["Si", 0.2748, 0.8664, 0.7629], ["O", 0.6665, 0.1581, 0.8748], ["O", 0.0182, 0.03, 0.965], ["O", 0.5973, 0.7134, 0.7846], ["O", 0.2199, 0.1759, 0.8773], ["N", 0.0141, 0.0367, 0.7363], ["Ti", 0.024, 0.7134, 0.717], ["O", 0.0553, 0.5601, 0.7235], ["O", 0.7998, 0.165, 0.6363], ["O", 0.1696, 0.493, 0.6792], ["O", 0.0329, 0.5168, 0.9645], ["N", 0.0327, 0.9888, 0.6333], ["O", 0.5987, 0.1886, 0.6741], ["O", 0.5056, 0.9021, 0.9053], ["Ti", 0.6119, 0.8832, 0.7739], ["O", 0.0733, 0.2432, 0.7775], ["O", 0.806, 0.9859, 0.7926], ["O", 0.14, 0.5138, 0.915], ["O", 0.9763, 0.4797, 0.6328], ["O", 0.3376, 0.0263, 0.7485], ["Si", 0.7024, 0.8509, 0.6697], ["O", 0.5004, 0.3777, 0.8478], ["Si", 0.4327, 0.994, 0.8166], ["Si", 0.7923, 0.2832, 0.8542], ["Ti", 0.8097, 0.012, 0.8327], ["O", 0.1934, 0.9753, 0.9164], ["O", 0.9866, 0.6773, 0.9101], ["O", 0.8585, 0.6808, 0.6332], ["Si", 0.6427, 0.0845, 0.6576], ["Ti", 0.2681, 0.653, 0.7148], ["O", 0.6708, 0.4719, 0.6867], ["O", 0.6235, 0.4478, 0.9185], ["O", 0.2027, 0.3751, 0.8557], ["Ti", 0.5323, 0.53, 0.7733], ["Ti", 0.4995, 0.8268, 0.9423], ["O", 0.0871, 0.9145, 0.6986], ["O", 0.1947, 0.4417, 0.7343], ["O", 0.429, 0.9488, 0.8509], ["Ti", 0.8276, 0.4877, 0.6615], ["O", 0.3228, 0.6662, 0.6319], ["Si", 0.6456, 0.3175, 0.9307], ["Si", 0.173, 0.5111, 0.9492], ["O", 0.3501, 0.1509, 0.6949], ["N", 0.1555, 0.3482, 0.9614], ["Ti", 0.9659, 0.4999, 0.905], ["O", 0.6644, 0.975, 0.6793], ["Si", 0.5614, 0.981, 0.8733], ["Ti", 0.9091, 0.0975, 0.7586], ["Ti", 0.3409, 0.036, 0.9406], ["O", 0.6257, 0.6918, 0.685], ["Ti", 0.2362, 0.0916, 0.7275], ["Ti", 0.999, 0.36, 0.7156], ["Si", 0.6756, 0.6025, 0.7073], ["O", 0.2901, 0.2605, 0.7451], ["Ti", 0.4759, 0.2735, 0.6694], ["N", 0.8399, 0.7121, 0.9611], ["Si", 0.9329, 0.9011, 0.7127], ["O", 0.8833, 0.2061, 0.8419], ["O", 0.9161, 0.4331, 0.8683], ["O", 0.6056, 0.6831, 0.922], ["O", 0.6748, 0.3756, 0.6329], ["O", 0.38, 0.4408, 0.908], ["O", 0.8839, 0.883, 0.919], ["O", 0.4465, 0.1522, 0.8147], ["O", 0.3709, 0.1933, 0.6352], ["O", 0.87, 0.9116, 0.6802], ["O", 0.3556, 0.7782, 0.7492], ["Si", 0.22, 0.35, 0.7603], ["O", 0.653, 0.3245, 0.9657], ["O", 0.2346, 0.786, 0.6956], ["O", 0.1777, 0.8254, 0.6354], ["O", 0.3882, 0.3978, 0.6808], ["O", 0.7104, 0.9546, 0.7422], ["O", 0.1697, 0.8546, 0.964], ["O", 0.805, 0.3535, 0.9209], ["O", 0.5617, 0.5361, 0.734], ["O", 0.5932, 0.4243, 0.7936], ["O", 0.5656, 0.9904, 0.7998], ["O", 0.9926, 0.194, 0.905], ["O", 0.6786, 0.8336, 0.6347], ["O", 0.9982, 0.2275, 0.6877], ["Ti", 0.3325, 0.806, 0.6578], ["Ti", 0.3513, 0.3607, 0.871], ["N", 0.4905, 0.9703, 0.6371], ["O", 0.4026, 0.7029, 0.6838], ["O", 0.8512, 0.1695, 0.9641], ["O", 0.1072, 0.7882, 0.753], ["N", 0.3337, 0.6616, 0.9608], ["Ti", 0.0186, 0.8289, 0.9324], ["Si", 0.5187, 0.5082, 0.9287], ["Si", 0.7545, 0.7848, 0.9418], ["O", 0.4918, 0.4897, 0.9637], ["O", 0.5051, 0.1669, 0.9208], ["O", 0.4826, 0.5218, 0.6318], ["O", 0.9633, 0.0172, 0.8473], ["N", 0.8431, 0.7205, 0.7219], ["N", 0.6679, 0.8551, 0.9628], ["Ti", 0.0626, 0.1931, 0.8683], ["O", 0.7146, 0.3279, 0.8295], ["O", 0.3335, 0.1629, 0.9656], ["O", 0.3447, 0.4638, 0.7819], ["Ti", 0.3564, 0.5148, 0.6613], ["Ti", 0.0165, 0.8494, 0.6554], ["Ti", 0.0011, 0.1723, 0.9439], ["O", 0.1764, 0.3567, 0.6335], ["O", 0.8808, 0.2438, 0.7417], ["O", 0.4747, 0.9722, 0.9637], ["O", 0.6574, 0.9192, 0.8576]]}, "structure_after_r2scan": {"lattice_angstrom": [[9.228, 5.328, 0.0], [-9.228, 5.328, 0.0], [0.0, 0.0, 45.817]], "sites_fractional": [["Si", 0.9939, 0.4949, 0.5974], ["Si", 0.166, 0.8309, 0.5982], ["Si", 0.0051, 0.9994, 0.5983], ["Si", 0.1671, 0.3335, 0.5973], ["Si", 0.3296, 0.6632, 0.5957], ["Si", 0.3386, 0.1703, 0.5998], ["Si", 0.4967, 0.5021, 0.5972], ["Si", 0.6681, 0.8298, 0.5992], ["Si", 0.4941, 0.9921, 0.5994], ["Si", 0.6646, 0.3398, 0.5979], ["Si", 0.8356, 0.6673, 0.5976], ["Si", 0.8228, 0.1616, 0.5991], ["C", 0.1625, 0.6636, 0.5841], ["C", 0.332, 0.999, 0.5856], ["C", 0.1704, 0.1684, 0.5851], ["C", 0.3299, 0.4987, 0.5829], ["C", 0.5006, 0.8304, 0.5846], ["C", 0.4985, 0.3356, 0.584], ["C", 0.6675, 0.6662, 0.5846], ["C", 0.833, 0.9996, 0.586], ["C", 0.66, 0.1652, 0.5857], ["C", 0.8326, 0.5002, 0.5834], ["C", 0.0013, 0.832, 0.5835], ["C", 0.9948, 0.3272, 0.5852], ["Si", 0.1652, 0.6661, 0.543], ["Si", 0.333, 0.0, 0.5438], ["Si", 0.1679, 0.1671, 0.5436], ["Si", 0.3327, 0.4995, 0.5425], ["Si", 0.5006, 0.8329, 0.5433], ["Si", 0.4995, 0.3336, 0.5432], ["Si", 0.667, 0.6666, 0.5433], ["Si", 0.8333, 0.0, 0.5439], ["Si", 0.665, 0.1661, 0.5438], ["Si", 0.8332, 0.5003, 0.5429], ["Si", 0.0005, 0.8328, 0.543], ["Si", 0.9986, 0.3315, 0.5434], ["C", 0.1667, 0.5, 0.5296], ["C", 0.3333, 0.8333, 0.5296], ["C", 0.1667, 1.0, 0.5296], ["C", 0.3333, 0.3333, 0.5296], ["C", 0.5, 0.6667, 0.5296], ["C", 0.5, 0.1667, 0.5296], ["C", 0.6667, 0.5, 0.5296], ["C", 0.8333, 0.8333, 0.5296], ["C", 0.6667, 1.0, 0.5296], ["C", 0.8333, 0.3333, 0.5296], ["C", 0.0, 0.6667, 0.5296], ["C", 0.0, 0.1667, 0.5296], ["Si", 0.1667, 0.5, 0.4882], ["Si", 0.3333, 0.8333, 0.4882], ["Si", 0.1667, 1.0, 0.4882], ["Si", 0.3333, 0.3333, 0.4882], ["Si", 0.5, 0.6667, 0.4882], ["Si", 0.5, 0.1667, 0.4882], ["Si", 0.6667, 0.5, 0.4882], ["Si", 0.8333, 0.8333, 0.4882], ["Si", 0.6667, 1.0, 0.4882], ["Si", 0.8333, 0.3333, 0.4882], ["Si", 0.0, 0.6667, 0.4882], ["Si", 0.0, 0.1667, 0.4882], ["C", 0.1667, 0.6667, 0.4745], ["C", 0.3333, 0.0, 0.4745], ["C", 0.1667, 0.1667, 0.4745], ["C", 0.3333, 0.5, 0.4745], ["C", 0.5, 0.8333, 0.4745], ["C", 0.5, 0.3333, 0.4745], ["C", 0.6667, 0.6667, 0.4745], ["C", 0.8333, 0.0, 0.4745], ["C", 0.6667, 0.1667, 0.4745], ["C", 0.8333, 0.5, 0.4745], ["C", 0.0, 0.8333, 0.4745], ["C", 0.0, 0.3333, 0.4745], ["Si", 0.1667, 0.6667, 0.4332], ["Si", 0.3333, 0.0, 0.4332], ["Si", 0.1667, 0.1667, 0.4332], ["Si", 0.3333, 0.5, 0.4332], ["Si", 0.5, 0.8333, 0.4332], ["Si", 0.5, 0.3333, 0.4332], ["Si", 0.6667, 0.6667, 0.4332], ["Si", 0.8333, 0.0, 0.4332], ["Si", 0.6667, 0.1667, 0.4332], ["Si", 0.8333, 0.5, 0.4332], ["Si", 0.0, 0.8333, 0.4332], ["Si", 0.0, 0.3333, 0.4332], ["C", 1.0, 0.5, 0.4196], ["C", 0.1667, 0.8333, 0.4196], ["C", 0.0, 0.0, 0.4196], ["C", 0.1667, 0.3333, 0.4196], ["C", 0.3333, 0.6667, 0.4196], ["C", 0.3333, 0.1667, 0.4196], ["C", 0.5, 0.5, 0.4196], ["C", 0.6667, 0.8333, 0.4196], ["C", 0.5, 1.0, 0.4196], ["C", 0.6667, 0.3333, 0.4196], ["C", 0.8333, 0.6667, 0.4196], ["C", 0.8333, 0.1667, 0.4196], ["Si", 1.0, 0.5, 0.3783], ["Si", 0.1667, 0.8333, 0.3783], ["Si", 0.0, 0.0, 0.3783], ["Si", 0.1667, 0.3333, 0.3783], ["Si", 0.3333, 0.6667, 0.3783], ["Si", 0.3333, 0.1667, 0.3783], ["Si", 0.5, 0.5, 0.3783], ["Si", 0.6667, 0.8333, 0.3783], ["Si", 0.5, 1.0, 0.3783], ["Si", 0.6667, 0.3333, 0.3783], ["Si", 0.8333, 0.6667, 0.3783], ["Si", 0.8333, 0.1667, 0.3783], ["C", 0.1667, 0.6667, 0.3645], ["C", 0.3333, 0.0, 0.3645], ["C", 0.1667, 0.1667, 0.3645], ["C", 0.3333, 0.5, 0.3645], ["C", 0.5, 0.8333, 0.3645], ["C", 0.5, 0.3333, 0.3645], ["C", 0.6667, 0.6667, 0.3645], ["C", 0.8333, 0.0, 0.3645], ["C", 0.6667, 0.1667, 0.3645], ["C", 0.8333, 0.5, 0.3645], ["C", 0.0, 0.8333, 0.3645], ["C", 0.0, 0.3333, 0.3645], ["H", 0.1667, 0.6667, 0.3412], ["H", 0.3333, 0.0, 0.3412], ["H", 0.1667, 0.1667, 0.3412], ["H", 0.3333, 0.5, 0.3412], ["H", 0.5, 0.8333, 0.3412], ["H", 0.5, 0.3333, 0.3412], ["H", 0.6667, 0.6667, 0.3412], ["H", 0.8333, 0.0, 0.3412], ["H", 0.6667, 0.1667, 0.3412], ["H", 0.8333, 0.5, 0.3412], ["H", 0.0, 0.8333, 0.3412], ["H", 0.0, 0.3333, 0.3412], ["Si", 0.0034, 0.5024, 0.0003], ["Si", 0.1659, 0.8347, 0.0002], ["Si", 0.0037, 0.0043, 0.001], ["Si", 0.1666, 0.3353, 0.0], ["Si", 0.3349, 0.6664, 0.9997], ["Si", 0.3338, 0.1672, 0.0009], ["Si", 0.4995, 0.4982, 0.9993], ["Si", 0.6698, 0.8374, 0.0004], ["Si", 0.4969, 0.9959, 0.0002], ["Si", 0.6658, 0.3323, 0.0005], ["Si", 0.8343, 0.6732, 0.9981], ["Si", 0.8358, 0.1677, 0.0004], ["C", 0.1692, 0.6694, 0.0137], ["C", 0.3338, 0.0002, 0.014], ["C", 0.1693, 0.1704, 0.0141], ["C", 0.3345, 0.5004, 0.0134], ["C", 0.5006, 0.8329, 0.0136], ["C", 0.5006, 0.334, 0.0139], ["C", 0.6656, 0.6668, 0.0129], ["C", 0.8357, 0.0017, 0.0143], ["C", 0.6659, 0.1643, 0.0129], ["C", 0.8347, 0.5029, 0.0119], ["C", 0.001, 0.8355, 0.0138], ["C", 0.9999, 0.3348, 0.0144], ["Si", 0.1673, 0.6673, 0.0549], ["Si", 0.3334, 0.9998, 0.0551], ["Si", 0.1672, 0.1677, 0.0551], ["Si", 0.3334, 0.4999, 0.0547], ["Si", 0.4997, 0.8328, 0.055], ["Si", 0.4998, 0.3336, 0.055], ["Si", 0.6664, 0.6664, 0.0544], ["Si", 0.8338, 0.0001, 0.0552], ["Si", 0.6664, 0.1658, 0.0547], ["Si", 0.8338, 0.501, 0.0542], ["Si", 0.9999, 0.8335, 0.0548], ["Si", 0.9999, 0.3334, 0.0551], ["C", 0.1667, 0.5, 0.0686], ["C", 0.3333, 0.8333, 0.0686], ["C", 0.1667, 1.0, 0.0686], ["C", 0.3333, 0.3333, 0.0686], ["C", 0.5, 0.6667, 0.0686], ["C", 0.5, 0.1667, 0.0686], ["C", 0.6667, 0.5, 0.0686], ["C", 0.8333, 0.8333, 0.0686], ["C", 0.6667, 1.0, 0.0686], ["C", 0.8333, 0.3333, 0.0686], ["C", 0.0, 0.6667, 0.0686], ["C", 0.0, 0.1667, 0.0686], ["Si", 0.1667, 0.5, 0.1099], ["Si", 0.3333, 0.8333, 0.1099], ["Si", 0.1667, 1.0, 0.1099], ["Si", 0.3333, 0.3333, 0.1099], ["Si", 0.5, 0.6667, 0.1099], ["Si", 0.5, 0.1667, 0.1099], ["Si", 0.6667, 0.5, 0.1099], ["Si", 0.8333, 0.8333, 0.1099], ["Si", 0.6667, 1.0, 0.1099], ["Si", 0.8333, 0.3333, 0.1099], ["Si", 0.0, 0.6667, 0.1099], ["Si", 0.0, 0.1667, 0.1099], ["C", 0.1667, 0.6667, 0.1237], ["C", 0.3333, 0.0, 0.1237], ["C", 0.1667, 0.1667, 0.1237], ["C", 0.3333, 0.5, 0.1237], ["C", 0.5, 0.8333, 0.1237], ["C", 0.5, 0.3333, 0.1237], ["C", 0.6667, 0.6667, 0.1237], ["C", 0.8333, 0.0, 0.1237], ["C", 0.6667, 0.1667, 0.1237], ["C", 0.8333, 0.5, 0.1237], ["C", 0.0, 0.8333, 0.1237], ["C", 0.0, 0.3333, 0.1237], ["Si", 0.1667, 0.6667, 0.1649], ["Si", 0.3333, 0.0, 0.1649], ["Si", 0.1667, 0.1667, 0.1649], ["Si", 0.3333, 0.5, 0.1649], ["Si", 0.5, 0.8333, 0.1649], ["Si", 0.5, 0.3333, 0.1649], ["Si", 0.6667, 0.6667, 0.1649], ["Si", 0.8333, 0.0, 0.1649], ["Si", 0.6667, 0.1667, 0.1649], ["Si", 0.8333, 0.5, 0.1649], ["Si", 0.0, 0.8333, 0.1649], ["Si", 0.0, 0.3333, 0.1649], ["C", 1.0, 0.5, 0.1785], ["C", 0.1667, 0.8333, 0.1785], ["C", 0.0, 0.0, 0.1785], ["C", 0.1667, 0.3333, 0.1785], ["C", 0.3333, 0.6667, 0.1785], ["C", 0.3333, 0.1667, 0.1785], ["C", 0.5, 0.5, 0.1785], ["C", 0.6667, 0.8333, 0.1785], ["C", 0.5, 1.0, 0.1785], ["C", 0.6667, 0.3333, 0.1785], ["C", 0.8333, 0.6667, 0.1785], ["C", 0.8333, 0.1667, 0.1785], ["Si", 1.0, 0.5, 0.2198], ["Si", 0.1667, 0.8333, 0.2198], ["Si", 0.0, 0.0, 0.2198], ["Si", 0.1667, 0.3333, 0.2198], ["Si", 0.3333, 0.6667, 0.2198], ["Si", 0.3333, 0.1667, 0.2198], ["Si", 0.5, 0.5, 0.2198], ["Si", 0.6667, 0.8333, 0.2198], ["Si", 0.5, 1.0, 0.2198], ["Si", 0.6667, 0.3333, 0.2198], ["Si", 0.8333, 0.6667, 0.2198], ["Si", 0.8333, 0.1667, 0.2198], ["C", 0.1667, 0.6667, 0.2336], ["C", 0.3333, 0.0, 0.2336], ["C", 0.1667, 0.1667, 0.2336], ["C", 0.3333, 0.5, 0.2336], ["C", 0.5, 0.8333, 0.2336], ["C", 0.5, 0.3333, 0.2336], ["C", 0.6667, 0.6667, 0.2336], ["C", 0.8333, 0.0, 0.2336], ["C", 0.6667, 0.1667, 0.2336], ["C", 0.8333, 0.5, 0.2336], ["C", 0.0, 0.8333, 0.2336], ["C", 0.0, 0.3333, 0.2336], ["H", 0.1667, 0.6667, 0.2569], ["H", 0.3333, 0.0, 0.2569], ["H", 0.1667, 0.1667, 0.2569], ["H", 0.3333, 0.5, 0.2569], ["H", 0.5, 0.8333, 0.2569], ["H", 0.5, 0.3333, 0.2569], ["H", 0.6667, 0.6667, 0.2569], ["H", 0.8333, 0.0, 0.2569], ["H", 0.6667, 0.1667, 0.2569], ["H", 0.8333, 0.5, 0.2569], ["H", 0.0, 0.8333, 0.2569], ["H", 0.0, 0.3333, 0.2569], ["O", 0.2831, 0.8476, 0.7975], ["O", 0.879, 0.3653, 0.6825], ["Si", 0.5588, 0.285, 0.8209], ["Ti", 0.0135, 0.3317, 0.6582], ["O", 0.9591, 0.6438, 0.6771], ["Si", 0.265, 0.8422, 0.7621], ["O", 0.6628, 0.1316, 0.874], ["O", 0.0146, 0.0268, 0.9652], ["O", 0.6127, 0.6797, 0.788], ["O", 0.2334, 0.1611, 0.8829], ["N", 0.0192, 0.0277, 0.736], ["Ti", 0.0192, 0.6979, 0.7167], ["O", 0.045, 0.5417, 0.7232], ["O", 0.7964, 0.1572, 0.6363], ["O", 0.1623, 0.4785, 0.679], ["O", 0.0327, 0.5123, 0.9647], ["N", 0.029, 0.9833, 0.6341], ["O", 0.5983, 0.1829, 0.6742], ["O", 0.5032, 0.8827, 0.9052], ["Ti", 0.6348, 0.8543, 0.7783], ["O", 0.0751, 0.2261, 0.7784], ["O", 0.8217, 0.966, 0.7954], ["O", 0.1357, 0.5004, 0.9151], ["O", 0.9723, 0.4717, 0.6328], ["O", 0.3355, 0.0041, 0.748], ["Si", 0.6992, 0.8431, 0.67], ["O", 0.5028, 0.3428, 0.8481], ["Si", 0.4273, 0.9565, 0.8159], ["Si", 0.7906, 0.2554, 0.8534], ["Ti", 0.8228, 0.9871, 0.8357], ["O", 0.193, 0.9518, 0.9161], ["O", 0.9784, 0.6566, 0.9093], ["O", 0.8557, 0.6743, 0.6332], ["Si", 0.6389, 0.0759, 0.6577], ["Ti", 0.2573, 0.6318, 0.7135], ["O", 0.6679, 0.4637, 0.6862], ["O", 0.623, 0.438, 0.9186], ["O", 0.2104, 0.3423, 0.855], ["Ti", 0.5278, 0.4999, 0.7731], ["Ti", 0.4996, 0.818, 0.9427], ["O", 0.0853, 0.9032, 0.6984], ["O", 0.1828, 0.4158, 0.7335], ["O", 0.4267, 0.9117, 0.8502], ["Ti", 0.825, 0.4779, 0.661], ["O", 0.3159, 0.6583, 0.6317], ["Si", 0.644, 0.3068, 0.9308], ["Si", 0.1712, 0.5055, 0.9493], ["O", 0.35, 0.1414, 0.6948], ["N", 0.1551, 0.3442, 0.962], ["Ti", 0.9608, 0.4814, 0.9037], ["O", 0.6599, 0.9665, 0.6796], ["Si", 0.5608, 0.9543, 0.8727], ["Ti", 0.9135, 0.0819, 0.7595], ["Ti", 0.339, 0.0263, 0.941], ["O", 0.623, 0.6853, 0.6857], ["Ti", 0.2383, 0.0764, 0.7274], ["Ti", 0.9891, 0.3395, 0.7158], ["Si", 0.6729, 0.5933, 0.7071], ["O", 0.2933, 0.2448, 0.7464], ["Ti", 0.4747, 0.2663, 0.6689], ["N", 0.8405, 0.7047, 0.9614], ["Si", 0.9325, 0.8911, 0.7125], ["O", 0.8842, 0.178, 0.8427], ["O", 0.9104, 0.4078, 0.8674], ["O", 0.6083, 0.6767, 0.9222], ["O", 0.6699, 0.3684, 0.6329], ["O", 0.3849, 0.4367, 0.9071], ["O", 0.8868, 0.8693, 0.9187], ["O", 0.4436, 0.1156, 0.8149], ["O", 0.3683, 0.1868, 0.6352], ["O", 0.8667, 0.9045, 0.6807], ["O", 0.3307, 0.7448, 0.7473], ["Si", 0.2183, 0.3332, 0.76], ["O", 0.6527, 0.3186, 0.9657], ["O", 0.2266, 0.7697, 0.6946], ["O", 0.1749, 0.8203, 0.6352], ["O", 0.3839, 0.3877, 0.6806], ["O", 0.7168, 0.9233, 0.7449], ["O", 0.1667, 0.8458, 0.9644], ["O", 0.801, 0.3369, 0.9205], ["O", 0.5605, 0.5215, 0.7339], ["O", 0.5785, 0.3833, 0.7925], ["O", 0.5584, 0.949, 0.7993], ["O", 0.9933, 0.1829, 0.9056], ["O", 0.6777, 0.8275, 0.635], ["O", 0.9898, 0.212, 0.6874], ["Ti", 0.3277, 0.7968, 0.6577], ["Ti", 0.3621, 0.341, 0.8718], ["N", 0.4872, 0.9632, 0.6372], ["O", 0.3964, 0.6889, 0.6831], ["O", 0.8505, 0.1666, 0.9646], ["O", 0.0971, 0.7747, 0.7527], ["N", 0.3321, 0.6568, 0.9608], ["Ti", 0.0164, 0.81, 0.932], ["Si", 0.5209, 0.5022, 0.9287], ["Si", 0.7568, 0.7781, 0.942], ["O", 0.4915, 0.4845, 0.9636], ["O", 0.5036, 0.156, 0.921], ["O", 0.48, 0.5155, 0.632], ["O", 0.9751, 0.9935, 0.8515], ["N", 0.841, 0.7105, 0.7214], ["N", 0.6705, 0.8497, 0.9626], ["Ti", 0.0749, 0.1689, 0.8715], ["O", 0.7136, 0.2939, 0.8275], ["O", 0.3296, 0.1554, 0.9651], ["O", 0.3434, 0.4545, 0.7806], ["Ti", 0.3492, 0.5019, 0.6606], ["Ti", 0.0146, 0.8427, 0.6551], ["Ti", 0.0011, 0.1701, 0.9449], ["O", 0.1717, 0.3488, 0.6334], ["O", 0.8754, 0.2191, 0.7423], ["O", 0.4735, 0.9655, 0.9636], ["O", 0.6626, 0.8947, 0.8587]]}, "definitions": "The barrier for holes is the channel's valence edge less the insulator's, and that for electrons is the insulator's conduction edge less the channel's. By our own rule, the glass's valence edge passes over one filled level for every 20 anions, which in oxides usually puts it 0.2 to 0.7 eV under the highest, and with nitrogen can put it further. Its conduction edge passes over up to as many empty levels that are spread over fewer than ten atoms.", "run_times": ["r²SCAN and HSE06 on the channel's crystal (8 atoms): 8 s on 16 vCPUs (Intel Xeon).", "melt, quench and vibrations of the glass with PET-MAD, 6 runs (110 atoms): 905 to 2,408 s each on 4 vCPUs (AMD EPYC, Intel Xeon).", "r²SCAN relaxation of the glass in the DFT code, 6 runs (110 atoms): 207 to 624 s each on 16 vCPUs (AMD EPYC, Intel Xeon).", "levels of the glass in the DFT code, once with HSE06 and twice with dielectric-dependent PBE0, 6 runs (110 atoms): 294 to 1,551 s each on 16 vCPUs (AMD EPYC, Intel Xeon).", "melt and quench of the insulator on the channel with PET-MAD, 10 runs (281 atoms): 583 to 1,686 s each on 16 vCPUs (AMD EPYC, Intel Xeon).", "r²SCAN relaxation of the stack in the DFT code, 10 runs (377 atoms): 145 to 398 s each on 16 vCPUs (AMD EPYC, Intel Xeon)."]}